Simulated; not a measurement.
{"formula": "Bi4Ti3O12", "space_group": "Aea2", "property": "point defect", "of": {"defect": "O vacancy", "site": ["O", "8b", 0.0578, 0.1801, 0.4408]}, "method": {"name": "r²SCAN supercell at one k-point, searched from several starting structures in PBEsol, corrected for its size, and set against HSE06's band edges", "program": "VASP 6.6.1, with our DFT code for the band edges and the permittivity, and pydefect 0.10.1 for the correction", "known_error": "Seven anion vacancies' levels were 0.6 eV from measured ones on average; formation energies were 0.5 eV off for Schottky and Frenkel pairs, nearly all in halides, and a like calculation of neutral oxygen vacancies was 0.8 eV off."}, "notes": ["In such a compound of Bi and Ti, HSE06's gap may be too wide as well as too narrow, and the levels' depths err with it. The edges' error also passes into the formation energies of charged states, and of those with a shallow or localised carrier.", "The remaining notes are on the crystal's structure and ground state.", "With spin–orbit coupling a gap in r²SCAN is usually too narrow, so it needn't be nearer the real one than the gap without."], "caution": "Some of these results are doubtful; see the notes after them.", "structure": {"cell": {"a": 5.425, "b": 33.003, "c": 5.478}, "sites": [["Bi", "8b", 0.0006, 0.0662, 0], ["Bi", "8b", 0.023, 0.2114, 0.0219], ["Ti", "4a", 0, 0, 0.4551], ["Ti", "8b", 0.002, 0.3723, 0.9498], ["O", "8b", 0.0578, 0.1801, 0.4408], ["O", "8b", 0.0701, 0.4416, 0.9042], ["O", "8b", 0.2059, 0.3766, 0.6389], ["O", "8b", 0.2272, 0.11, 0.7009], ["O", "8b", 0.2387, 0.2501, 0.7443], ["O", "8b", 0.2454, 0.0092, 0.1687]], "relaxed_in": "r²SCAN", "starting_structure": "a calculated one from the Materials Project"}, "values": {"host_band_gap_eV": 3.88, "stable_charges": [2, 0], "further_charges_may_be_stable": true, "transition_levels": [{"charges": "+2/0", "above_valence_band_eV": 3.0, "below_conduction_band_eV": 0.88}], "formation_energy_with_fermi_level_at_valence_band_top_eV": {"+2": -3.28, "+1": -0.11, "0": 2.71}, "formation_energy_with_fermi_level_in_mid_gap_eV": 0.6, "growth_for_these_energies": {"favours_the_defect": "most", "chemical_potentials_from_elements_at_0_K_eV": {"O": -2.25}, "in_equilibrium_with": ["elemental Bi", "solid Bi₂Ti₄O₁₁ from the Materials Project"]}, "opposite_growth": {"chemical_potentials_from_elements_at_0_K_eV": {"O": -1.1}, "in_equilibrium_with": ["O₂ gas at 1000 K and 1 bar"], "adds_to_formation_energy_eV": 1.15}, "capture_of_a_carrier": {"charge_before": 0, "captures": "hole", "zero_phonon_line_eV": 2.82, "relaxation_energy_eV": 0.95, "mean_phonon_energy_meV": 42, "huang_rhys_factor": null, "classical_barrier_to_nonradiative_capture_eV": 0.93, "emission_peak_if_radiative_eV": 1.87, "emission_width_at_300_K_eV": 0.57}}, "ground_state": {"method": "r²SCAN", "program": "our DFT code", "energy_above_hull_meV_per_atom": 0, "magnetic_order": "none"}, "notes_on_the_results": {"notes": ["By its imaginary polar vibration the perfect crystal would distort at 0 K, and these numbers are for the undistorted form.", "Charges from +2 to 0 were calculated, in a supercell of 152 atoms whose images lie 11.0 Å apart. There, at one mean-value k-point, away from Γ, VASP relaxed seven defect structures with PBEsol, and then, with r²SCAN, the best at each charge that the defect held. A relaxation stops, often at its first step in the second functional, once it is predicted to gain under 4 meV more in the first or 8 meV in the second, and that gain is counted. One that runs out of steps may have up to 50 meV left. The size correction (after Kumagai and Oba) uses a static permittivity taken as 49 to 120 by axis. In our DFT code's perturbation theory with r²SCAN a polar vibration is imaginary, at 54i cm⁻¹, so the crystal has no static permittivity of its own, and that vibration is taken as real and very soft. Of three sites it is on the one that is lowest at a charge of +2, by 0.11 and 0.24 eV in PBEsol. Its other charges were started only there, and on another site its levels may differ. Of the six sites that O has, only three were calculated.", "Aligned by the mean electrostatic potential, HSE06's valence-band top lies 0.51 eV below r²SCAN's, and its conduction-band bottom 0.46 eV above r²SCAN's, whose gap is 2.91 eV with the supercell's settings. These values leave out spin–orbit coupling, which narrows the ground state's gap by 0.19 eV. Unless it is said below, a deep level stays put while those edges move, so its depth changes by that edge's shift.", "The level (+2/0) takes more than one electron at once (negative U), and there the charge +1 lies 0.17 eV higher.", "At a charge of +2, its nearest Ti (at first 1.76 Å away) moves about 0.4 Å outwards. At a charge of 0, its nearest Ti (at first 1.76 Å away) moves about 0.2 Å outwards.", "At a charge of 0 the defect can capture a hole from the valence-band top, which frees 2.82 eV. The atoms then move, by 8.8 amu^½ Å in mass-weighted distance, and give 0.95 eV to phonons, so the emission peaks at 1.87 eV. Of that relaxation, 0.19 eV is the correction for the cell's size, mostly for the ions' polarisation beyond it. The motion and its forces are only those within the cell. By the forces that set off that motion, the phonons' mean energy is 42 meV, and so the Huang–Rhys factor is 23. That makes the band 0.47 eV wide at half its height in the cold, and 0.57 eV at 300 K. The two states' parabolas cross 0.93 eV up, which is the classical barrier to capture without light. Any error in HSE06's gap passes into these energies. This capture is at the level (+1/0), 2.82 eV above the valence-band top and 1.06 eV below the conduction-band bottom. That isn't among the levels above, since the state at a charge of +1 misses being stable by 0.17 eV where it comes nearest. In that state, with one unpaired electron and 48% of the atoms' spin on one Ti, its nearest Ti (at first 1.76 Å away) moves about 0.25 Å outwards. Stiff modes rule the phonons' mean energy, and far softer ones the atoms' motion, so that Huang–Rhys factor can't be trusted. In our tests in GaN, this method's emission peaks were 0.15 to 0.9 eV too low.", "No run was made at a negative charge, since the search stops where PBEsol shows no level of the defect's own for more electrons, so such a state isn't ruled out.", "O₂ is taken as no richer than at 1000 K and 1 bar, and all else is at 0 K. With the Fermi level less than 1.64 eV above the valence-band top its energy is below zero, so it would form until it had pushed the Fermi level back.", "The remaining notes are on the crystal's structure and ground state.", "The ground state's band edges weren't searched for again with spin–orbit coupling, so its gap with that may be too wide.", "Without spin–orbit coupling, a wide gap in r²SCAN of an oxide of Bi is typically within about 10% of the measured edge of absorption."]}, "run_times": {"this_property": ["Our DFT code, r²SCAN single point (38 atoms, 36 k-points): 40 s on 4 vCPUs (Intel Xeon).", "Our DFT code, HSE06 single point with band energies (38 atoms, 36 k-points, bands at 3 k-points): 3.5 min on 32 vCPUs (Intel Xeon).", "Our DFT code, r²SCAN single point with band energies (38 atoms, 60 k-points, bands at 4 k-points): 37 s on 16 vCPUs (Intel Xeon).", "Our DFT code, r²SCAN DFPT Γ-point phonons, permittivity and Born charges with their ground state (38 atoms, 30 k-points, further k-points of its own for the field's response): 5.8 min on 16 vCPUs (AMD EPYC).", "pydefect, finite-size charge corrections, 13 runs: 2 to 12 s each on 4 vCPUs, summing to 48 s.", "Its runs, timed or not, include those on the perfect crystal, and any on an element, but not those behind its hull of competing phases."]}}